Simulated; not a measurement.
{"material": "amorphous Zr₇₇Zn₁₃Nb₅Te₅ oxide", "nominal_atomic_percent": {"Nb": 1.73, "O": 65.46, "Te": 1.73, "Zn": 4.49, "Zr": 26.6}, "how_its_cells_were_made": "The learned potential PET-MAD-S 1.6 cooled 6 melts of about 100 atoms (starting temperature 3600 to 4300 K) at 80 to 94 K/ps, with its pressure corrected to DFT's, to 45% of their starting temperature, and then to 300 K in a few ps. VASP, in r²SCAN+rVV10 without spin, then relaxed each glass's atoms and volume at 0 K. Springs kept the hot anions from pairing. So fast a quench leaves more disorder than a real glass has, and the composition may really crystallise or unmix.", "cells": 6, "density": {"method": "The volume that VASP's r²SCAN+rVV10 gave after the learned potential's quench.", "known_error": "It was 4% from the measured density (root mean square) in 45 oxide glasses and dense films.", "g_per_cm3": 5.43}, "thermal_conductivity": {"method": "Calculated by the harmonic theory of Allen and Feldman, in r²SCAN+rVV10 without spin, by our plane-wave PAW DFT code. That relaxed each cell's atoms again at its volume, to 0.003 eV/Å, and found its force constants by perturbation theory, at 500 eV and Γ. They were interpolated to 4×4×4 wavevectors, with the long-ranged forces of the Born charges. A mode's diffusivity sums its couplings to the others by the heat flux, and we gave that sum's delta function a Gaussian's standard deviation of 1.1 meV, which is four spacings of the lower half of the modes. The modes have Bose–Einstein statistics, and the structure is frozen at every temperature. Anharmonicity, the long free paths of sound waves, any electrons' heat and a film's interfaces are left out.", "known_error": "It usually reads low, and it failed its check on films. For about 55 bulk oxide glasses at room temperature, it gave a median 0.8 of the measured value, and 0.65 to 1.1 for eight in ten. About a quarter of those were measured as diffusivities, which we multiplied by our own heat capacities. For 19 oxide and nitride films the median was 0.8 too, but that range was 0.5 to 1.6, and it predicted the changes between one laboratory's films no better than assuming none. In–Zn and In–Ga–Zn oxides read 0.45 to 0.75, and no oxide of Hf or Zr could be checked. Other temperatures are nearly unchecked, and the cold values can be much lower still, as Si₃N₄'s was at 100 K.", "numerical_tests": "In tests on three to fourteen oxide cells each, other k-points, a higher cutoff or HSE06 moved the value at 300 K by under 2%. Twice the atoms moved Al₂O₃'s by 2%, and SiO₂'s by −1 ± 8%. VASP's force constants, with our own sum, agreed within 3% in two cells.", "at_300_k_w_per_m_k": 0.966, "its_standard_error_over_the_cells": 0.02, "by_cell_at_300_k_w_per_m_k": {"1": 1.04, "2": 0.928, "3": 0.966, "4": 0.945, "5": 0.907, "6": 1.01}, "thermal_diffusivity_at_300_k_mm2_per_s": 0.387, "by_temperature_w_per_m_k": {"100 K": 0.475, "150 K": 0.668, "200 K": 0.804, "250 K": 0.899, "300 K": 0.966, "400 K": 1.05, "500 K": 1.09, "600 K": 1.12}}, "minimum_thermal_conductivity": {"method": "Cahill and Pohl's formula, for comparison, with the speeds of sound from Voigt's averages of VASP's r²SCAN+rVV10 elastic constants. For those a learned potential proposed how the ions follow a strain.", "known_error": "For about 75 oxides and nitrides, the value at 300 K was a median 1.0 times the measured one, and 0.7 to 1.6 for eight in ten. Such cells' Young's moduli average about a fifth under the measured ones, so the speeds are probably a tenth low.", "longitudinal_and_transverse_speeds_km_per_s": [5.55, 2.82], "at_300_k_w_per_m_k": 1.0, "at_high_temperature_w_per_m_k": 1.1}, "thermodynamics": {"method": "Our harmonic sums over the same r²SCAN+rVV10 modes of our DFT code, at constant volume.", "known_error": "They weren't checked against measurements. They leave out anharmonicity, expansion, the glass transition and the configurational entropy.", "heat_capacity_j_per_g_k": {"100 K": 0.185, "150 K": 0.285, "200 K": 0.363, "250 K": 0.419, "300 K": 0.46, "400 K": 0.511, "500 K": 0.539, "600 K": 0.556}, "vibrational_entropy_at_300_k_j_per_k_and_mole_of_atoms": 19.7, "zero_point_energy_mev_per_atom": 66.7}, "vibrations": {"method": "Our sums over the same harmonic r²SCAN+rVV10 modes and Allen–Feldman diffusivities of our DFT code, with the cells pooled. A participation ratio is 1 where all atoms share a mode's energy equally.", "known_error": "They weren't checked against measurements. In four cells of various glasses, VASP's wavenumbers agreed within about 5 cm⁻¹ (root mean square). So small a cell describes the lowest band poorly, and overstates a localised mode's participation ratio.", "columns": ["per cent of the modes", "their mean diffusivity in mm²/s", "per cent of the conductivity at 300 K", "their mean participation ratio at Γ", "per cent of the infrared intensity at Γ, by the Born charges of every cell"], "by_wavenumber_per_cm": {"0 to 50": [1.6, 0.948, 5.0, 0.2, 0.2], "50 to 100": [6.3, 0.575, 12.0, 0.27, 1.1], "100 to 150": [9.3, 0.479, 14.6, 0.32, 2.0], "150 to 200": [9.3, 0.451, 13.4, 0.39, 4.0], "200 to 250": [9.2, 0.404, 11.4, 0.42, 6.7], "250 to 300": [8.7, 0.347, 8.9, 0.44, 10.0], "300 to 350": [8.0, 0.315, 7.0, 0.43, 14.2], "350 to 400": [7.6, 0.313, 6.2, 0.4, 14.1], "400 to 450": [7.7, 0.322, 6.0, 0.38, 13.7], "450 to 500": [7.0, 0.3, 4.7, 0.34, 10.8], "500 to 550": [6.4, 0.275, 3.6, 0.3, 7.8], "550 to 600": [5.2, 0.266, 2.6, 0.28, 5.4], "600 to 650": [3.4, 0.249, 1.4, 0.25, 3.6], "650 to 700": [3.3, 0.261, 1.3, 0.26, 2.0], "700 to 750": [3.5, 0.256, 1.2, 0.22, 1.8], "750 to 800": [2.2, 0.202, 0.5, 0.16, 1.2], "800 to 850": [1.0, 0.142, 0.1, 0.07, 0.8], "850 to 900": [0.4, 0.097, 0.0, 0.04, 0.7]}}, "dielectric_response": {"method": "Perturbation theory in r²SCAN+rVV10 by our DFT code, on a shifted 2×2×2 mesh, with the ions' part from the harmonic modes at Γ. One soft mode can dominate that part in a cell, so these are medians over every cell.", "known_error": "These weren't themselves checked against measurements. In 356 oxide cells both constants were a median 2% above those of a method in VASP, whose static constant erred by about 25% against measured oxides. That one was 1.6 to 1.8 times too high for five of nine films with much La or Zr, and only 0.4 to 0.6 of the four highest measured constants, those of Nb₂O₅, SrTa₂O₆, LaLuO₃ and a bismuth borate.", "electronic_dielectric_constant": 4.62, "static_dielectric_constant": 23.4, "mean_born_charges_e": {"Nb": 5.79, "O": -2.53, "Te": 4.28, "Zn": 2.29, "Zr": 5.2}}, "run_times": ["r²SCAN+rVV10 relaxation, perturbation theory with a field and Allen–Feldman sums in our DFT code, 6 runs (99 to 101 atoms): 488 to 597 s each on 16 vCPUs (AMD EPYC)."]}